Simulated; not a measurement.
{"formula": "SrRhGa", "space_group": "P4/nmm", "property": "electric field gradients and quadrupole couplings", "method": {"name": "r²SCAN", "program": "dft", "known_error": "In our tests on 74 crystals, 83 quadrupole couplings of various elements lay typically 10% from the measured ones, and within 25% four times in five, though small ones can be far off."}, "notes": ["The gradients are for atoms at rest. Vzz is the tensor's principal value of largest size. A coupling is the size of eQVzz/h, for the isotope's tabulated quadrupole moment Q (Stone, IAEA, INDC(NDS)-0833, 2021)."], "caution": "Some of these results are doubtful; see the notes after them.", "values": {"sites": {"Sr": {"Vzz_1e21_V_per_m2": -2.74, "asymmetry": 0.0, "isotope": "87Sr", "quadrupole_coupling_size_MHz": 20.2, "highest_NQR_line_MHz": 3.37}, "Rh": {"Vzz_1e21_V_per_m2": 6.91, "asymmetry": 0.0}, "Ga": {"Vzz_1e21_V_per_m2": -0.18, "asymmetry": 0.0, "Vzz_axis": "along c", "isotope": "69Ga", "quadrupole_coupling_size_MHz": 0.755, "highest_NQR_line_MHz": 0.378}}}, "structure": {"origin_choice": 2, "cell": {"a": 4.398, "c": 7.42}, "sites": [["Sr", "2c", 0.25, 0.25, 0.3054], ["Rh", "2a", 0.75, 0.25, 0], ["Ga", "2c", 0.25, 0.25, 0.8369]], "relaxed_in": "r²SCAN", "starting_structure": "a calculated one from the Open Quantum Materials Database"}, "ground_state": {"method": "r²SCAN", "program": "dft", "energy_above_hull_meV_per_atom": 0, "magnetic_order": "none"}, "notes_on_the_results": {"notes": ["At Ga, a coarser mesh of k-points changes the gradient by 7%.", "By Löwdin's projections, Ga's p orbital along the axis of Vzz holds 0.87 electrons, and the two across it 0.71 each on average. These counts move charge from anions to cations, so they compare only between sites with like neighbours, and to about 0.03 electron. In our tests an imbalance of under 0.2 electron followed the gradient poorly.", "At Sr and Rh, a coarser mesh of k-points may change the gradient by up to a quarter, or by 0.04 × 10²¹ V/m² where it is small."]}, "run_times": {"this_property": ["r²SCAN single point with electric field gradients (6 atoms, 2,704 k-points): 11 s on 16 vCPUs (AMD EPYC).", "r²SCAN single point with electric field gradients (6 atoms, 1,200 k-points): 20 s on 4 vCPUs (AMD EPYC).", "r²SCAN single point (6 atoms, 640 k-points): 17 s on 4 vCPUs (AMD EPYC).", "Together these used 5.4 vCPU-minutes."]}}